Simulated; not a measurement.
{"property": "binding energies and charge levels of a defect pair", "host": "α-Al₂O₃", "formula": "Al2O3", "space_group": "R-3c", "defect": "Ge on a site of Al next to Mg on a site of Al", "symbol": "Ge_Al–Mg_Al", "method": "The defects' values and the gaps are calculated by DFT, and not measured. The main ones are the hybrid HSE06's, with PBE0's and r²SCAN's beside them where those were obtained. The program is the DFT code, a plane-wave PAW code, at 420 eV, with one mean-value k-point in each supercell. In every functional the cell is held at r²SCAN's lattice, and the host's sites and the distances between them are r²SCAN's. At each charge r²SCAN relaxed many starts in the small cell (sites, bonds made or broken, spins and random moves), and the best of those in the main cell. HSE06 then relaxed the best few at the charges that might be stable, with further starts where a carrier might settle on one atom. PBE0, whose gap is wider, relaxed HSE06's lowest states again. Charged cells have Kumagai and Oba's correction (Phys. Rev. B 89, 195205), by our own code, with the static permittivity. Band edges are the perfect crystal's in the same functional, a hybrid's from a coarse mesh plus r²SCAN's change to a fine one, and they aren't shifted to the measured gap. As a check of the size, r²SCAN's lowest structures were relaxed again in the large cell. There is no spin–orbit coupling, dispersion term or vibrational energy. Each run's spin is collinear and fixed. Open shells with no net spin were tried only on dangling bonds in a covalent crystal, or where some moments had turned over by themselves. Holes on separate anions were mostly tried only with parallel spins, so their net spin is undecided.", "known_error": "Against 60 measured levels of pairs, most of them in Si and none a deep one in an oxide, this method's HSE06 missed by 0.09 eV on average and by at most 0.42, so close levels or spins may be in the wrong order, and 14 of the 60 came out metastable or at or beyond a band's edge. Against 18 measured binding energies HSE06 missed by 0.21 eV on average and by at most 0.74, nearly always binding too strongly. Other functionals' values weren't checked against measurements. Levels in wide-gap oxides and nitrides are probably less sure, since they move with the share of exact exchange. The large cell moved about 95% of r²SCAN's levels and bindings by 0.09 eV or less, though it tends to move a layered host's further. Searching 61 defects again, with three times the random moves, found a lower state in HSE06 for 5 of them, by 0.2 to 0.5 eV, and at 7 of 183 stable charges.", "definitions": "The two parts are nearest neighbours of their kinds of site, and an interstitial lies beside its partner or on an atom beside it. A binding energy is the separate parts' energy less the pair's, so it's positive where they attract. At a fixed charge the parts share it in the cheapest way that their counted states allow, which may leave a hole (h⁺) or an electron (e⁻) to the crystal. At a given Fermi level each has its own stable charge, and electrons come and go at that level. A neutral defect is the lowest of its neutral state and its charged ones with their carriers given to the crystal, at the band's edge or self-trapped. Each charge has the lowest sites, shape and spin that were found for it, so a level may join states on unlike sites. Levels are thermodynamic. Stable charges, structures and unlabelled values are HSE06's. A level at or just beyond an edge is of a localised state, and may lie inside the real gap, above all where HSE06's is too narrow. Another functional's values are for the same charges, from its own valence band, and may lie outside its own gap. They're left out where no such state was obtained in it, or its lowest isn't counted. A state isn't counted if a carrier has over 30% of its weight spread on the far half of the atoms, so shallow, hydrogen-like levels are missing, and such a donor or acceptor shows as charged across the gap. Nor is one in which the host breaks down at an extreme charge, by joining its anions with more holes than the parts bring or by further atoms leaving their sites, though most that have a milder charge's shape do count, as do most pairs with v_O at +2. Such states weren't searched in full. A state's energy is its cell's less the perfect cell's, with its electrons exchanged at the valence band's top and no reservoir for its atoms. Its nearest atoms are in Å from its middle. An atom's moment is the spin in its share of the cell, which can be a neighbour's dangling bond's. A small v is a vacancy.", "notes_with_values_in_HSE06_unless_they_name_another_method": ["Some of these results are doubtful; see the notes after them."], "band_gap_eV": {"HSE06": 8.11, "PBE0": 8.86, "r2SCAN": 7.14}, "binding_energies": {"at_fixed_charge": [{"reaction": "Ge_Al(+1) + Mg_Al(0) → Ge_Al–Mg_Al(+1)", "binding_eV": {"HSE06": 0.1, "PBE0": 0.1}}, {"reaction": "Ge_Al(+1) + Mg_Al(-1) → Ge_Al–Mg_Al(0)", "binding_eV": {"HSE06": 0.6, "PBE0": 0.59, "r2SCAN": 0.6, "r2SCAN_in_the_large_cell": 0.6}}, {"reaction": "Ge_Al(-1) + Mg_Al(-1) → Ge_Al–Mg_Al(-2)", "binding_eV": {"HSE06": -0.37, "PBE0": -0.37, "r2SCAN": -0.37, "r2SCAN_in_the_large_cell": -0.37}}, {"reaction": "Ge_Al(-2) + Mg_Al(-1) → Ge_Al–Mg_Al(-3)", "binding_eV": {"HSE06": -0.64, "PBE0": -0.64, "r2SCAN": -0.64, "r2SCAN_in_the_large_cell": -0.67}}, {"reaction": "Ge_Al(-3) + Mg_Al(-1) → Ge_Al–Mg_Al(-4)", "binding_eV": {"HSE06": -0.95, "PBE0": -0.94, "r2SCAN": -0.94, "r2SCAN_in_the_large_cell": -0.94}}], "by_fermi_level_in_HSE06": [{"fermi_level": "the valence band's top", "reaction": "Ge_Al(+1) + Mg_Al(+1) + e⁻ → Ge_Al–Mg_Al(+1)", "binding_eV": {"HSE06": -0.18}}, {"fermi_level": "mid-gap", "reaction": "Ge_Al(+1) + Mg_Al(-1) → Ge_Al–Mg_Al(0)", "binding_eV": {"HSE06": 0.6}}, {"fermi_level": "the conduction band's bottom", "reaction": "Ge_Al(-3) + Mg_Al(-1) → Ge_Al–Mg_Al(-4)", "binding_eV": {"HSE06": -0.95}}], "between_neutral_defects_in_HSE06": {"binding_eV": {"HSE06": 5.85}, "with_their_carriers_in_the_crystal": []}, "further_apart_in_r2SCAN": {"charge": 0, "about": "Some pairings beyond nearest neighbours, on the nearest pair's kinds of site, each relaxed once at its spin, with no search. A negative energy means that it's bound more strongly.", "pairings": [{"sites_apart_Å": 3.85, "energy_above_the_nearest_pair_eV": {"r2SCAN": 0.25}}]}}, "stable_charges_in_HSE06": [1, 0, -2, -3, -4], "charge_transition_levels": [{"transition": "(+1/0)", "above_valence_band_eV": {"HSE06": 0.2, "PBE0": 0.57}, "below_conduction_band_in_HSE06_eV": 7.91}, {"transition": "(0/-2)", "above_valence_band_eV": {"HSE06": 6.08, "PBE0": 6.47, "r2SCAN": 5.3, "r2SCAN_in_the_large_cell": 5.29}, "below_conduction_band_in_HSE06_eV": 2.02}, {"transition": "(-2/-3)", "above_valence_band_eV": {"HSE06": 8.07, "PBE0": 8.46, "r2SCAN": 7.26, "r2SCAN_in_the_large_cell": 7.27}, "below_conduction_band_in_HSE06_eV": 0.03}, {"transition": "(-3/-4)", "above_valence_band_eV": {"HSE06": 8.09, "PBE0": 8.46, "r2SCAN": 7.38, "r2SCAN_in_the_large_cell": 7.34}, "below_conduction_band_in_HSE06_eV": 0.02}], "levels_of_metastable_charges_between": [{"transition": "(0/-1)", "above_valence_band_eV": {"HSE06": 6.47, "r2SCAN": 5.64}, "below_conduction_band_in_HSE06_eV": 1.63}, {"transition": "(-1/-2)", "above_valence_band_eV": {"HSE06": 5.7, "r2SCAN": 4.96}, "below_conduction_band_in_HSE06_eV": 2.41}], "parts_alone": {"Ge_Al": {"stable_charges_in_HSE06": [1, -1, -3], "charge_transition_levels": [{"transition": "(+1/-1)", "above_valence_band_eV": {"HSE06": 5.6, "PBE0": 5.98, "r2SCAN": 4.81, "r2SCAN_in_the_large_cell": 4.81}, "below_conduction_band_in_HSE06_eV": 2.51}, {"transition": "(-1/-3)", "above_valence_band_eV": {"HSE06": 7.79, "PBE0": 8.18, "r2SCAN": 7.04, "r2SCAN_in_the_large_cell": 7.02}, "below_conduction_band_in_HSE06_eV": 0.31}], "levels_of_metastable_charges_between": [{"transition": "(+1/0)", "above_valence_band_eV": {"HSE06": 5.94, "PBE0": 6.32, "r2SCAN": 5.1, "r2SCAN_in_the_large_cell": 5.09}, "below_conduction_band_in_HSE06_eV": 2.17}, {"transition": "(0/-1)", "above_valence_band_eV": {"HSE06": 5.26, "PBE0": 5.64, "r2SCAN": 4.53, "r2SCAN_in_the_large_cell": 4.52}, "below_conduction_band_in_HSE06_eV": 2.84}, {"transition": "(-1/-2)", "above_valence_band_eV": {"HSE06": 7.81, "PBE0": 8.19, "r2SCAN": 6.99, "r2SCAN_in_the_large_cell": 6.98}, "below_conduction_band_in_HSE06_eV": 0.3}, {"transition": "(-2/-3)", "above_valence_band_eV": {"HSE06": 7.78, "PBE0": 8.16, "r2SCAN": 7.09, "r2SCAN_in_the_large_cell": 7.06}, "below_conduction_band_in_HSE06_eV": 0.33}]}, "Mg_Al": {"stable_charges_in_HSE06": [1, 0, -1], "charge_transition_levels": [{"transition": "(+1/0)", "above_valence_band_eV": {"HSE06": 0.28, "PBE0": 0.66}, "below_conduction_band_in_HSE06_eV": 7.82}, {"transition": "(0/-1)", "above_valence_band_eV": {"HSE06": 0.69, "PBE0": 1.06, "r2SCAN": 0.21, "r2SCAN_in_the_large_cell": 0.2}, "below_conduction_band_in_HSE06_eV": 7.42}]}}, "states": [{"method": "HSE06", "charge": 2, "stable_for_fermi_levels_eV": null, "net_spin_μB": 2, "structure": "One Ge lies on a 6-fold site of Al, with 6 O at 1.82 to 1.96 Å. One Mg lies on a 6-fold site of Al, with 6 O at 1.89 to 2.33 Å. Those two atoms are 3.13 Å apart. Its largest moments, in μB, are 0.67 on O, 0.63 on O, 0.26 on O and 0.20 on O.", "energy_eV": {"HSE06": -5138.885}, "of_which_Kumagai_Oba_correction_eV": 0.753}, {"method": "HSE06", "charge": 1, "stable_for_fermi_levels_eV": [0.0, 0.2], "net_spin_μB": 1, "structure": "One Ge lies on a 6-fold site of Al, with 6 O at 1.86 to 1.95 Å. One Mg lies on a 6-fold site of Al, with 6 O at 1.92 to 2.10 Å. Those two atoms are 2.67 Å apart. Its largest moments, in μB, are 0.68 on O.", "energy_eV": {"HSE06": -5138.964}, "of_which_Kumagai_Oba_correction_eV": 0.225, "nearest_atoms": ["Ge -0.01 -0.02 1.34", "Mg 0.01 0.02 -1.34", "O -0.74 1.44 2.22", "O -0.91 -1.39 2.21", "O 1.63 -0.13 2.22", "O 0.74 1.27 0.13", "O 1.75 0.10 -2.14", "O -1.01 1.44 -2.14", "O -1.50 -0.02 0.11", "O 0.74 -1.33 0.11", "O -0.84 -1.54 -2.27"], "next_state_found": {"method": "HSE06", "higher_by_eV": {"HSE06": 0.07}, "net_spin_μB": 1, "structure": "One Ge lies on a 6-fold site of Al, with 6 O at 1.87 to 1.92 Å. One Mg lies on a 6-fold site of Al, with 6 O at 1.93 to 2.13 Å. Those two atoms are 2.71 Å apart. Its largest moments, in μB, are 0.68 on O."}}, {"method": "HSE06", "charge": 0, "stable_for_fermi_levels_eV": [0.2, 6.08], "net_spin_μB": 0, "structure": "One Ge lies on a 6-fold site of Al, with 6 O at 1.87 to 1.92 Å. One Mg lies on a 6-fold site of Al, with 6 O at 1.93 to 2.13 Å. Those two atoms are 2.71 Å apart.", "energy_eV": {"HSE06": -5138.768}, "of_which_Kumagai_Oba_correction_eV": 0, "nearest_atoms": ["Ge 0.00 0.00 1.36", "Mg 0.00 0.00 -1.36", "O -0.90 -1.37 2.26", "O 1.64 -0.10 2.26", "O -0.73 1.47 2.26", "O 0.75 -1.29 0.16", "O -1.50 0.00 0.16", "O 0.75 1.30 0.16", "O 1.78 0.13 -2.10", "O -1.00 1.47 -2.10", "O -0.78 -1.60 -2.10"], "next_state_found": {"method": "HSE06", "higher_by_eV": {"HSE06": 0.09}, "net_spin_μB": 0, "structure": "One Ge lies on a 6-fold site of Al, with 6 O at 1.82 to 1.99 Å. One Mg lies on a 6-fold site of Al, with 6 O at 1.93 to 2.12 Å. Those two atoms are 2.82 Å apart."}}, {"method": "HSE06", "charge": -1, "stable_for_fermi_levels_eV": null, "net_spin_μB": 1, "structure": "One Ge lies on a 6-fold site of Al, with 6 O at 2.01 to 2.04 Å. One Mg lies on a 6-fold site of Al, with 6 O at 1.95 to 2.11 Å. Those two atoms are 2.72 Å apart. Its largest moments, in μB, are 0.39 on Ge, 0.12 on O, 0.12 on O and 0.12 on O.", "energy_eV": {"HSE06": -5132.295}, "of_which_Kumagai_Oba_correction_eV": 0.097}, {"method": "HSE06", "charge": -2, "stable_for_fermi_levels_eV": [6.08, 8.07], "net_spin_μB": 0, "structure": "One Mg lies on a 6-fold site of Al, with 6 O at 1.94 to 2.13 Å. One Ge lies 0.30 Å from a 6-fold site of Al, with 6 O at 1.95 to 2.38 Å. Those two atoms are 3.33 Å apart.", "energy_eV": {"HSE06": -5126.599}, "of_which_Kumagai_Oba_correction_eV": 0.496, "nearest_atoms": ["Mg 0.01 1.35 0.97", "Ge -0.01 -1.35 -0.97", "O 0.80 2.93 1.78", "O -0.92 0.30 -0.48", "O -1.76 1.21 1.81", "O 1.03 -0.15 1.75", "O 1.53 1.30 -0.48", "O -1.09 -3.06 -0.38", "O -0.70 2.72 -0.50", "O 2.06 -1.55 -0.38", "O -1.51 -1.46 -2.67", "O 0.75 -0.06 -2.68", "O 0.84 -2.74 -2.71"], "next_state_found": {"method": "HSE06", "higher_by_eV": {"HSE06": 0.04}, "net_spin_μB": 0, "structure": "One Mg lies on a 6-fold site of Al, with 6 O at 1.94 to 2.10 Å. One Ge lies on a 6-fold site of Al, with 6 O at 2.06 to 2.29 Å. Those two atoms are 3.57 Å apart."}}, {"method": "HSE06", "charge": -3, "stable_for_fermi_levels_eV": [8.07, 8.09], "net_spin_μB": 1, "structure": "One Mg lies on a 6-fold site of Al, with 6 O at 1.95 to 2.11 Å. One Ge lies 0.78 Å from a 6-fold site of Al, with 3 O at 1.98 to 2.10 Å. Those two atoms are 3.09 Å apart. Its largest moments, in μB, are 0.54 on Ge.", "energy_eV": {"HSE06": -5118.524}, "of_which_Kumagai_Oba_correction_eV": 1.206, "nearest_atoms": ["Mg -0.01 1.37 0.72", "Ge 0.01 -1.37 -0.72", "O 0.80 2.93 1.55", "O -1.77 1.21 1.58", "O -0.98 0.34 -0.73", "O 1.08 -0.06 1.58", "O -1.10 -3.10 -0.62", "O 1.53 1.29 -0.71", "O 2.10 -1.54 -0.62", "O -0.70 2.73 -0.74"], "next_state_found": {"method": "HSE06", "higher_by_eV": {"HSE06": 0.06}, "net_spin_μB": 1, "structure": "One Mg lies on a 6-fold site of Al, with 6 O at 1.92 to 2.12 Å. One Ge lies 0.78 Å from a 6-fold site of Al, with 3 O at 1.97 to 2.10 Å. Those two atoms are 2.89 Å apart. Its largest moments, in μB, are 0.54 on Ge."}}, {"method": "HSE06", "charge": -4, "stable_for_fermi_levels_eV": [8.09, 8.11], "net_spin_μB": 0, "structure": "One Ge lies 0.65 Å from a 6-fold site of Al, with 3 O at 2.01 to 2.12 Å and 1 Al at 2.40 Å. One Mg lies on a 6-fold site of Al, with 6 O at 1.95 to 2.09 Å. Those two atoms are 3.16 Å apart. Of the host's other atoms, these have drawn apart: O–Al from 1.97 to 2.67 Å, Al–O from 1.97 to 2.62 Å and Al–O from 1.97 to 2.70 Å.", "energy_eV": {"HSE06": -5110.435}, "of_which_Kumagai_Oba_correction_eV": 2.19, "nearest_atoms": ["Ge 1.20 0.67 -0.77", "Mg -1.20 -0.67 0.77", "O -2.14 -2.15 1.62", "O -1.91 0.94 1.66", "O 0.56 -0.96 1.68", "O -0.81 0.69 -0.67", "O 2.14 2.53 -0.53", "O -2.72 -0.76 -0.67", "O -0.35 -1.96 -0.64", "O 2.39 -1.06 -0.51", "Al 1.22 0.69 1.63"], "next_state_found": {"method": "HSE06", "higher_by_eV": {"HSE06": 0.29}, "net_spin_μB": 0, "structure": "One Ge lies 0.66 Å from a 6-fold site of Al, with 3 O at 2.03 to 2.11 Å and 1 Al at 2.40 Å. One Mg lies on a 6-fold site of Al, with 6 O at 1.87 to 2.25 Å. Those two atoms are 2.88 Å apart. Of the host's other atoms, these have drawn apart: O–Al from 1.97 to 2.65 Å, O–Al from 1.97 to 2.64 Å and Al–O from 1.97 to 2.64 Å."}}, {"method": "HSE06", "charge": -5, "stable_for_fermi_levels_eV": null, "net_spin_μB": 1, "structure": "One Mg lies on a 6-fold site of Al, with 6 O at 1.96 to 2.18 Å. One Ge lies 0.69 Å from a 6-fold site of Al, with 3 O at 1.99 to 2.41 Å and 2 Al at 2.34 to 2.45 Å. Those two atoms are 2.64 Å apart. Of the host's other atoms, these have drawn apart: O–Al from 1.97 to 2.72 Å, O–Al from 1.97 to 2.78 Å and O–Al from 1.97 to 2.79 Å. Its largest moments, in μB, are 0.46 on Ge and 0.10 on O.", "energy_eV": {"HSE06": -5101.183}, "of_which_Kumagai_Oba_correction_eV": 3.527}], "search": {"charges_tried": [-6, -5, -4, -3, -2, -1, 0, 1, 2], "r2SCAN_relaxations_in_the_small_cell": 484, "r2SCAN_relaxations_in_the_main_cell": 65, "HSE06_relaxations": 32}, "host_crystal": {"lattice": "relaxed in r²SCAN", "primitive_cell_Å": ["-4.7587 0.0000 0.0000", "2.3794 -4.1212 0.0000", "-2.3794 1.3737 4.3315"], "atoms_Å": ["Al -4.7587 0.0000 1.9243", "Al 0.0000 -2.7474 2.4072", "Al -2.3794 -1.3737 0.2415", "Al -2.3794 -1.3737 4.0901", "O -3.3008 0.0000 3.2487", "O -1.4579 -2.7474 1.0829", "O -3.1083 -2.8586 3.2487", "O -1.6504 0.1112 1.0829", "O -0.7289 -1.2626 3.2487", "O -4.0298 -1.4849 1.0829"], "static_permittivity_in_r2SCAN_xx_yy_zz": [9.3, 9.3, 11.3], "supercells": {"small": {"atoms": 80, "nearest_image_Å": 9.5}, "main": {"atoms": 190, "nearest_image_Å": 12.7, "matrix": [[-2, -3, -1], [0, 2, -1], [3, 0, -1]], "k_point": [0.23, -0.23, -0.25]}, "large": {"atoms": 380, "nearest_image_Å": 16.1}}}, "notes_on_the_results": {"notes_with_values_in_HSE06_unless_they_name_another_method": ["Ge_Al–Mg_Al(-3) has more electrons than such parts usually hold, near the conduction band, so some may be the host's own.", "Ge_Al–Mg_Al(-4) has more electrons than such parts usually hold, near the conduction band, so some may be the host's own.", "Ge_Al(-3) has more electrons than such parts usually hold, near the conduction band, so some may be the host's own."]}, "run_times": ["search of many r²SCAN relaxations, four at a time, in the small cell, 12 runs (80 atoms): 452 to 1,009 s each on 16 vCPUs (AMD EPYC).", "r²SCAN relaxation, in the main cell, 67 runs: 32 to 263 s each on 8 vCPUs (AMD EPYC, Intel Xeon).", "HSE06 band edges, in the primitive cell (10 atoms): 9 s on 32 vCPUs (AMD EPYC).", "r²SCAN band edges, in the primitive cell, 2 runs (10 atoms): 8 to 29 s each on 32 vCPUs (AMD EPYC).", "HSE06 relaxation, in the main cell, 33 runs: 5 to 18 s each on one H100.", "r²SCAN relaxation, in the large cell: 32 s on 32 vCPUs (AMD EPYC).", "r²SCAN relaxation, in the large cell, 5 runs: 6 to 8 s each on one H100.", "PBE0 relaxation, in the main cell, 7 runs: 5 to 10 s each on one H100.", "PBE0 band edges, in the primitive cell (10 atoms): 10 s on 32 vCPUs (AMD EPYC)."]}